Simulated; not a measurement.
{"formula": "Sc8Sb3PTe4", "space_group": "R-3m", "property": "optical response and colour of a metal", "method": {"name": "r²SCAN", "program": "dft", "known_error": "In our tests on 21 metals, its reflectance near 633 nm missed the measured one by 4 percentage points in the median, but by 19 to 28 in copper, TiN and AuAl₂, and in an earlier test by 38 in VN."}, "notes": ["The spectrum is that of independent particles, without local fields or spin–orbit coupling. The free electrons' damping isn't calculated, but taken as 0.1 eV. The transitions between bands are smeared by 0.1 eV, and their lifetimes, which would smooth peaks and dips, are left out.", "A reflectance is a flat surface's at normal incidence, and the colour is that of its mirror reflection in daylight. They and ε are means over polarisations. The film is free-standing and has that mean ε, and the sunlight is AM1.5G. The sphere is far smaller than the wavelength, and a value for a range is a mean over photon energy. The dip is the lowest clear local minimum from 390 to 750 nm, and its place is only rough.", "The lowest plasmon is taken as the first energy at which ε₁ rises through zero with an ε₂ under 2, or under 5 if that zero is sharp. The strongest peak of energy loss can lie far higher. Over 8 eV ε₁ often grazes zero, so the plasmon can be many eV wide, and another zero could have counted. Its energy hasn't been tested against measurement."], "values": {"unscreened_plasma_energy_of_free_electrons_eV": 3.17, "least_unscreened_plasma_energy_over_polarisations_eV": 2.86, "polarisation_of_plasmon_and_onset": "across c", "lowest_plasmon_eV": 16.33, "interband_onset_eV": null, "reflectance_percent": {"450 nm": 35, "550 nm": 34, "633 nm": 35, "650 nm": 35}, "permittivity_at_633_nm": {"ε1": 6.4, "ε2": 9.6}, "dip_in_reflectance": {"wavelength_nm": 500, "reflectance_percent": 33}, "interband_ε2": {"0.5 eV": 11, "0.75 eV": 9.0, "1 eV": 8.0, "1.25 eV": 10, "1.5 eV": 10, "2 eV": 9.5, "3 eV": 9.9, "5 eV": 8.1}, "colour_CIELAB": {"L*": 65, "a*": 2, "b*": 0, "C*": 2}, "sunlight_absorbed_by_an_opaque_piece_percent": 61, "daylight_through_a_10_nm_film_percent": 43, "width_of_hyperbolic_range_eV": 0.0, "absorption_of_a_small_sphere_in_water_um2_per_um3": {"400 to 700 nm": 13, "700 to 1350 nm": 8.4}, "mean_interband_ε2_from_800_to_2500_nm": 9.6}, "structure": {"cell": {"a": 8.211, "c": 20.301}, "sites": [["Sc", "6c", 0, 0, 0.2456], ["Sc", "18h", 0.1552, 0.8448, 0.574], ["Sb", "9d", 0.5, 0, 0.5], ["P", "3b", 0, 0, 0.5], ["Te", "3a", 0, 0, 0], ["Te", "9e", 0.5, 0, 0]], "relaxed_in": "r²SCAN", "starting_structure": "a calculated one from the Alexandria database"}, "ground_state": {"method": "r²SCAN", "program": "dft", "energy_above_hull_meV_per_atom": 50, "magnetic_order": "none"}, "notes_on_the_results": {"notes": ["The free electrons' plasma energy is 3.17 eV (3.3 across c and 2.9 along c). The plasmon is given for light polarised across c, where the crystal conducts best. That polarisation's ε₁ first rises through zero at 0.95 eV, but with an ε₂ of 8.1 that is too damped to count as a plasmon. The lowest zero that is sharp, or has little loss, is the plasmon at 16.33 eV.", "Up to 8 eV, the mean ε₂ of the transitions between bands has local peaks of 10 at 1.4 eV and 12 at 3.4 eV. For light polarised across c, the ε₂ of the transitions between bands is already over 1 at 0.3 eV, the lowest energy that is looked at, so no onset is given. A clear window, in which it stays under 1 just above the plasmon, is looked for only where the plasmon lies under 5 eV.", "Between 0.5 and 5 eV, a small sphere of it in water absorbs with its most prominent peak at 0.90 eV, where its cross-section for each volume is 10 μm² per μm³ and ε is −2.4 + 7.9i for the polarisation that absorbs most. By 5 eV that cross-section has risen further, to 57. The sphere's plasmon needs ε₁ near −3.5 and a small ε₂.", "From 4.57 eV to 5.72 eV, ε₁ is negative for one polarisation and positive for another, and that is the widest of several such stretches. But to count as hyperbolic it has to be larger in size than ε₂ in both, and no such range is 0.05 eV wide. Within that stretch it comes nearest at 5.44 eV, where ε is −0.66 + 6.6i across c and 0.63 + 6.4i along c."]}, "run_times": {"this_property": ["r²SCAN single point with independent-particle optics (16 atoms, 196 k-points, 252 bands, k·p interpolation between the k-points): 3.6 min on 4 vCPUs (AMD EPYC)."]}}